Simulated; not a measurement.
{"formula": "MnFeSi2", "space_group": "P4/mmm", "property": "relaxed structure and formation energy", "method": {"name": "r²SCAN", "program": "dft", "known_error": "On magnetic metals in our tests, it missed measured formation enthalpies by 0.08 eV per atom and volumes by 2% on average. Its competing phases and elements may have used any of our builds. Put on one zero, their energies agreed within 0.13 meV per atom in nine of ten, but about one magnetic run in fifty ended in another state."}, "notes": ["A learned potential took the relaxation's first steps, and DFT finished it. No distortion of lower symmetry was looked for, except any that an order of spins or orbitals brings, so the crystal may be unstable against one.", "The hull is built from a list of measured and predicted phases of these elements, in the same method. Most of those were relaxed by a learned potential and then loosely by DFT, which in a few left the potential's cell as it was.", "In our tests the cohesive energies of 22 transition metals missed by 0.4 eV per atom on average, and a compound carries its elements' errors in proportion.", "The states at the Fermi level are averaged over about 0.1 eV.", "The formation energy is relative to antiferromagnetic δ-Mn (lower in r²SCAN than its usual form), ferromagnetic bcc Fe and diamond Si.", "r²SCAN puts the magnetic metals Cr, Fe and Co too low in energy beside many of their compounds, so one that has been made can seem unstable, most of all where that element is among its competing phases. In our tests, the formation energies of CoSb, Co₂P, Zr₂Co, HfCo₂, FeGe, FeSi and Cr₃Si lay about 0.1 to 0.2 eV per atom above measured ones, but those of Pt's alloys with Cr or Fe (CrPt₃, FePt, FePt₃ and Fe₃Pt) lay about as far below.", "r²SCAN can give a metal moments that are too large, or that the real one lacks, and can choose the wrong order."], "values": {"formation_energy_eV_per_atom": -0.209, "energy_above_hull_meV_per_atom": 123, "cohesive_energy_eV_per_atom": 4.52, "band_gap_eV": 0.0, "states_at_fermi_level_per_eV_per_atom": 0.41, "unenhanced_sommerfeld_coefficient_mJ_per_K2_per_mol_of_atoms": 0.96, "density_g_per_cm3": 6.67, "volume_Å3_per_atom": 10.39, "magnetic_order": "ferromagnetic", "kind_of_order_is_decided_in_this_method": true, "net_moment_μB_per_formula_unit": 0.67, "dimensions_of_bonding": 3, "is_polar": false, "nearest_neighbours_Å": {"Fe–Si": 2.38, "Mn–Si": 2.38}, "neighbours": {"Mn": "8 Si at 2.38 Å, 4 Mn at 2.75 Å and 2 Fe at 2.75 Å", "Fe": "8 Si at 2.38 Å, 4 Fe at 2.75 Å and 2 Mn at 2.75 Å", "Si": "4 Fe at 2.38 Å, 4 Mn at 2.38 Å and 6 Si (1 at 2.74, 4 at 2.75 and 1 at 2.77 Å)"}, "lowest_mixture_of_other_formulas": [{"formula": "FeSi2", "space_group": "Cmce", "share_of_atoms": 0.429, "formation_energy_eV_per_atom": -0.284, "structure_is_from": "the Materials Project"}, {"formula": "Mn3Fe2Si3", "space_group": "P6_3/mcm", "share_of_atoms": 0.429, "formation_energy_eV_per_atom": -0.366, "structure_is_from": "OQMD"}, {"formula": "Mn5Si3", "space_group": "P6_3/mcm", "share_of_atoms": 0.143, "formation_energy_eV_per_atom": -0.378, "structure_is_from": "the Materials Project"}], "energy_above_that_mixture_meV_per_atom": 123}, "structure": {"cell": {"a": 2.748, "c": 5.508}, "sites": [["Mn", "1a", 0, 0, 0], ["Fe", "1b", 0, 0, 0.5], ["Si", "2h", 0.5, 0.5, 0.251]], "relaxed_in": "r²SCAN", "before_relaxation": {"source": "a calculated one from the Alexandria database", "space_group": "P4/mmm", "cell": {"a": 2.775, "c": 5.553}, "sites": [["Mn", "1a", 0, 0, 0], ["Fe", "1b", 0, 0, 0.5], ["Si", "2h", 0.5, 0.5, 0.2494]]}}, "notes_on_the_results": {"notes": ["Another structure of this formula, one from the Materials Project in space group P2_1, lies 86 meV per atom below the crystal. That structure has a formation energy of −0.295 eV per atom and 11.4 Å³ per atom, and is listed with 8 atoms in its primitive cell. On its own mesh of k-points, that structure's gap is zero in r²SCAN."]}, "run_times": {"relaxation_and_ground_state": ["The learned potential PET-OMat, first guess at the structure, which DFT may not use (4 atoms): 7 s on 4 vCPUs (Intel Xeon).", "r²SCAN single point, 18 runs: from 5 s (4 atoms, 980 k-points, light settings) to 22 s (8 atoms, 500 k-points, spin-polarised, light settings) on 4 vCPUs (AMD EPYC), summing to 3.5 min.", "r²SCAN single point, 4 runs (spin-polarised): from 12 s (16 atoms, 256 k-points, light settings) to 16 s (8 atoms, 2,592 k-points) on 16 vCPUs (AMD EPYC), summing to 53 s.", "r²SCAN relaxation, 2 runs (4 atoms, 968 k-points, 6 steps): 12 s and 19 s (spin-polarised) on 4 vCPUs (AMD EPYC).", "r²SCAN relaxation, 10 runs (spin-polarised): from 9 s (8 atoms, 450 k-points, 4 steps) to 23 s (8 atoms, 2,592 k-points, 5 steps) on 16 vCPUs (AMD EPYC), summing to 2.5 min.", "r²SCAN single point (16 atoms, 250 k-points, spin-polarised, light settings): 17 s on 16 vCPUs (AMD EPYC).", "r²SCAN single point, 4 runs (spin-polarised, light settings): from 25 s (8 atoms, 490 k-points) to 83 s (4 atoms, 1,000 k-points) on 4 vCPUs (AMD EPYC), summing to 4.3 min.", "r²SCAN single point with band energies (4 atoms, 5,184 k-points, bands at 423 k-points, spin-polarised): 11 s on 16 vCPUs (AMD EPYC).", "Together these used 95 vCPU-minutes."]}}